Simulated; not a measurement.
{"material": "amorphous Si₆₃Al₃₇ oxynitride with 54% N", "family": "silicate glasses and oxynitrides", "design": {"base": "Si", "second": "Al", "second_percent": 37, "third": null, "third_percent": 0, "fourth": null, "fourth_percent": 0, "nitrogen": 54}, "nominal_atomic_percent": {"Al": 15.23, "N": 31.77, "O": 27.06, "Si": 25.94}, "method": "One cell of this glass, which learned potentials quenched from the melt and DFT then relaxed. One cell's values scatter about the glass's. Springs kept the hot anions from pairing. So fast a quench leaves more disorder than a real glass has, and the composition may really crystallise or unmix. VASP then calculated the cells in r²SCAN+rVV10 at one k-point, without spin. A cell counts as relaxed if no force is over 0.15 eV/Å. A learned potential proposes how the ions follow a strain or a field, and directions in which it slides are pinned. That can leave one cell's modulus a fifth too high. The moduli are Voigt's averages, an upper bound. Neighbours are counted within 1.32 times the cation's usual distance to its three nearest anions, and their means are over the cations. The mean bond length averages each kind of bond's median. The formation energy is from the elements' crystals and molecules, whose runs had their own cutoff and k-meshes, with no correction. The electrons' responses are plain r²SCAN's. The spectrum is of independent electrons on a finer mesh, with the empty bands raised by HSE06's shift. Tauc's line is fitted where α is 30,000 to 200,000 per cm, and no gap is given where it ends well below the cells' lowest transitions. The index is at 633 nm, from ε∞ in a finite field, with that spectrum's dispersion.", "check_against_measurements": {"summary": "Against measurements on dense films and bulk glasses of oxides and oxynitrides, this method's mean error, and its root-mean-square error in a change, were: density 1% low and 5% (45 cases); Young's modulus 18% low and 21% (29 cases); index 1% high and 3% (34 cases); dielectric constant κ 3% low and 37% (76 cases); Tauc gap 13% low and 23% (31 cases, and 1 with no value). Over amorphous materials of all sorts, they were 1% high and 2% for 50 bond lengths, and 1% high and 13% for 53 coordination numbers. No formation energy or thermal conductivity was compared.", "properties": {"density": {"bar": "met", "least_change_taken_as_resolved": "12%"}, "Young's modulus": {"bar": "missed, with an error in a change of 21% (23% among films), against a bar of 11% and 64% for predicting no change", "least_change_taken_as_resolved": "26%"}, "refractive index": {"bar": "missed, with an error in a change of 4.1% among films, against a bar of 3.5% and 19% for predicting no change", "least_change_taken_as_resolved": "7%"}, "dielectric constant κ": {"bar": "missed, with an error in a change of 37% (45% among films), against a bar of 15% and 90% for predicting no change", "least_change_taken_as_resolved": "45%"}, "Tauc gap": {"bar": "missed, with an error in a change of 23%, against a bar of 9% and 39% for predicting no change", "least_change_taken_as_resolved": "26%"}, "mean bond length": {"bar": "missed, with an error in a change of 2.7% among films, against a bar of 2% and 22% for predicting no change", "least_change_taken_as_resolved": "4%"}, "mean coordination number": {"bar": "missed, with an error in a change of 13% (15% among films), against a bar of 10% and 69% for predicting no change", "least_change_taken_as_resolved": "17%"}}}, "atoms_in_the_cell": {"Al": 15, "N": 31, "O": 26, "Si": 25}, "density_g_per_cm3": 2.953, "youngs_modulus_gpa": 185.575, "mean_coordination": 4.1, "mean_bond_length_angstrom": 1.762, "formation_energy_ev_per_atom": -1.948, "static_dielectric_constant": 7.771, "refractive_index": 1.843, "tauc_gap_ev": 5.141, "bulk_modulus_gpa": 131.941, "shear_modulus_gpa": 73.316, "electronic_dielectric_constant": 3.32, "hse06_gap_between_levels_at_gamma_ev": 4.459, "failures": [], "structure_from_the_learned_potential": {"cubic_cell_side_angstrom": 10.345, "positions_angstrom": {"Al": [[4.463, 0.806, 4.391], [5.105, 10.317, 0.96], [3.913, 5.608, 4.376], [0.358, 7.785, 6.554], [8.464, 3.871, 8.383], [2.703, 4.722, 1.725], [7.248, 0.491, 9.657], [5.756, 5.516, 7.9], [0.313, 5.426, 8.308], [9.972, 0.909, 8.383], [5.406, 3.104, 8.871], [7.011, 8.419, 1.373], [7.416, 0.621, 2.441], [2.249, 0.994, 9.58], [0.367, 3.119, 0.337]], "N": [[0.914, 1.971, 4.109], [7.415, 0.41, 6.072], [4.457, 1.55, 6.041], [6.143, 9.189, 10.118], [5.153, 6.827, 4.064], [9.705, 4.488, 9.682], [6.906, 2.867, 6.1], [2.069, 5.356, 3.407], [10.251, 7.47, 8.384], [4.843, 4.04, 4.59], [8.397, 1.958, 8.494], [1.755, 3.655, 6.232], [4.566, 4.051, 7.388], [3.58, 0.887, 0.544], [9.275, 4.974, 7.08], [7.189, 8.339, 7.774], [8.446, 9.501, 1.883], [5.74, 9.412, 2.506], [2.508, 7.902, 9.457], [6.887, 8.325, 4.937], [7.914, 5.706, 4.344], [4.319, 9.485, 7.925], [8.473, 1.661, 3.676], [5.925, 1.357, 8.377], [0.355, 6.328, 5.177], [2.17, 8.206, 6.635], [2.09, 3.333, 0.777], [4.875, 6.82, 8.798], [5.952, 1.674, 3.656], [10.048, 3.861, 4.694], [2.245, 5.348, 8.483]], "O": [[3.255, 1.727, 8.334], [6.654, 1.122, 0.888], [0.328, 9.006, 0.42], [9.307, 8.747, 6.182], [2.913, 5.632, 5.826], [3.381, 5.938, 0.71], [0.076, 1.49, 6.769], [8.93, 5.375, 1.794], [0.553, 6.475, 0.409], [1.786, 10.103, 4.992], [0.577, 1.67, 9.674], [6.772, 4.307, 8.744], [8.378, 7.122, 10.086], [4.082, 3.342, 2.296], [3.216, 0.877, 3.217], [4.688, 3.376, 10.334], [0.084, 7.704, 2.74], [4.299, 9.331, 4.832], [6.42, 6.0, 6.443], [0.766, 10.228, 2.526], [9.864, 2.885, 1.825], [8.855, 9.835, 9.046], [6.877, 6.811, 1.998], [2.416, 7.821, 3.961], [1.57, 10.064, 8.504], [6.657, 4.163, 2.485]], "Si": [[9.84, 2.608, 3.383], [1.696, 0.61, 3.605], [2.913, 4.55, 7.162], [4.418, 0.857, 7.61], [5.596, 8.417, 8.659], [0.621, 2.508, 5.698], [5.507, 8.494, 3.906], [9.197, 5.208, 5.393], [7.709, 9.061, 6.207], [6.603, 6.618, 5.011], [5.472, 3.312, 3.197], [0.884, 7.82, 9.858], [3.592, 2.559, 0.843], [10.065, 9.145, 1.937], [1.12, 6.894, 3.643], [7.282, 1.681, 4.842], [8.628, 8.169, 8.766], [7.554, 5.525, 2.646], [2.681, 8.912, 8.084], [5.158, 3.149, 5.985], [7.243, 1.621, 7.278], [9.372, 5.854, 0.335], [2.727, 8.828, 5.195], [1.416, 4.853, 5.016], [3.327, 6.394, 9.505]]}}, "structure_relaxed_by_dft": {"cubic_cell_side_angstrom": 10.325, "positions_angstrom": {"Al": [[4.453, 0.803, 4.375], [5.084, 10.3, 0.952], [3.9, 5.59, 4.359], [0.362, 7.767, 6.536], [8.459, 3.859, 8.379], [2.691, 4.724, 1.728], [7.245, 0.506, 9.647], [5.758, 5.511, 7.888], [0.323, 5.422, 8.298], [9.962, 0.892, 8.371], [5.417, 3.105, 8.865], [6.987, 8.403, 1.359], [7.396, 0.625, 2.432], [2.234, 0.984, 9.553], [0.363, 3.107, 0.345]], "N": [[0.93, 1.978, 4.094], [7.413, 0.408, 6.068], [4.451, 1.553, 6.019], [6.135, 9.182, 10.093], [5.131, 6.816, 4.052], [9.695, 4.478, 9.674], [6.906, 2.859, 6.085], [2.057, 5.349, 3.404], [10.235, 7.449, 8.371], [4.845, 4.034, 4.576], [8.374, 1.946, 8.504], [1.75, 3.645, 6.233], [4.571, 4.041, 7.38], [3.561, 0.889, 0.528], [9.268, 4.961, 7.078], [7.176, 8.322, 7.75], [8.413, 9.487, 1.867], [5.715, 9.398, 2.49], [2.51, 7.894, 9.446], [6.872, 8.316, 4.913], [7.896, 5.699, 4.331], [4.31, 9.471, 7.905], [8.463, 1.637, 3.67], [5.905, 1.359, 8.357], [0.351, 6.319, 5.163], [2.178, 8.162, 6.619], [2.078, 3.334, 0.79], [4.87, 6.809, 8.785], [5.947, 1.665, 3.642], [10.024, 3.849, 4.692], [2.245, 5.341, 8.477]], "O": [[3.216, 1.723, 8.295], [6.628, 1.136, 0.889], [0.329, 8.995, 0.42], [9.291, 8.713, 6.165], [2.92, 5.608, 5.818], [3.388, 5.945, 0.732], [0.059, 1.483, 6.753], [8.936, 5.377, 1.81], [0.568, 6.463, 0.419], [1.781, 10.084, 4.995], [0.574, 1.661, 9.664], [6.773, 4.307, 8.733], [8.37, 7.107, 10.071], [4.075, 3.34, 2.29], [3.211, 0.853, 3.198], [4.668, 3.381, 10.307], [0.069, 7.694, 2.734], [4.292, 9.314, 4.825], [6.412, 5.996, 6.43], [0.741, 10.218, 2.528], [9.826, 2.868, 1.82], [8.835, 9.814, 9.027], [6.849, 6.791, 1.973], [2.401, 7.822, 3.933], [1.546, 10.035, 8.474], [6.656, 4.147, 2.468]], "Si": [[9.82, 2.591, 3.379], [1.691, 0.603, 3.599], [2.913, 4.534, 7.16], [4.397, 0.864, 7.586], [5.588, 8.406, 8.64], [0.623, 2.499, 5.686], [5.491, 8.479, 3.882], [9.167, 5.194, 5.393], [7.696, 9.041, 6.188], [6.581, 6.61, 4.994], [5.469, 3.298, 3.185], [0.887, 7.808, 9.843], [3.575, 2.558, 0.839], [10.03, 9.133, 1.931], [1.11, 6.883, 3.632], [7.276, 1.669, 4.834], [8.613, 8.152, 8.744], [7.542, 5.516, 2.636], [2.676, 8.889, 8.062], [5.158, 3.149, 5.972], [7.236, 1.618, 7.271], [9.365, 5.842, 0.343], [2.724, 8.804, 5.184], [1.407, 4.839, 5.013], [3.327, 6.385, 9.499]]}}, "run_times": ["melt and quench on the learned potential PET-MAD-S 1.6 (with VASP's single points, to correct its pressure), 6 runs (97 to 102 atoms): 5,010 to 7,003 s each on 4 vCPUs (AMD EPYC).", "r²SCAN+rVV10 relaxation in VASP, 6 runs (97 to 102 atoms): 246 to 461 s each on 16 vCPUs (AMD EPYC, Intel Xeon).", "r²SCAN response to a field in VASP, 4 runs (97 to 100 atoms): 373 to 1,018 s each on 16 vCPUs (AMD EPYC, Intel Xeon).", "r²SCAN+rVV10 force constants in VASP, 4 runs (97 to 100 atoms): 546 to 591 s each on 16 vCPUs (AMD EPYC).", "r²SCAN+rVV10 elastic constants in VASP, 6 runs (97 to 102 atoms): 537 to 961 s each on 16 vCPUs (AMD EPYC, Intel Xeon).", "HSE06 levels in VASP, 4 runs (97 to 100 atoms): 78 to 133 s each on 16 vCPUs (AMD EPYC, Intel Xeon).", "r²SCAN optical spectrum in VASP, 4 runs (97 to 100 atoms): 290 to 573 s each on 16 vCPUs (AMD EPYC, Intel Xeon)."]}